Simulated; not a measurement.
{"material": "amorphous SiO₂/largely crystalline HfO₂ with an oxide layer of 75% Ga and 25% C", "family": "dipole layers between amorphous silica and largely crystalline hafnia", "design": {"dopant": "C", "codopant": "Ga", "share": 75}, "added_cations_1e14_per_cm2": {"C": 1.81, "Ga": 5.44}, "method": "Learned potentials made this structure. NEP89 quenched the two films, and PET-MAD relaxed them, and then, with every mass set to 25 u, melted the middle of the stack at 5000 K, held it at 3200 K for 4.5 ps, cooled it to 1400 K in 9 ps and then to 100 K, and relaxed it. r²SCAN at 500 eV (PAW, Γ point, dipole correction) then relaxed it for up to 12 steps, towards 0.12 eV/Å. Atoms tagged 0 stayed where the potentials put them, and those tagged 2 moved as one body. The undoped stacks' and crystalline oxides' values were calculated beforehand in the DFT code, with the same PAW files. A threshold shift is the vacuum step of a blank, which is the same stack with a layer of HfO₂, less this stack's. In trials with C alone, no chain of bonds joined the silica to the hafnia in 12 of 16 cells. The shift of such a cell is that of two separate faces with the oxide between them, and not of a bonded gate stack. About half of the carbon was free CO₂.", "check_against_measurements": "This method missed its check: for six elements, differences between mean shifts were 0.32 V off, where 0.25 was allowed and predicting no change gives 0.44. That supports a large change's direction, and not its size. The other quantities are unchecked. No measured shift was compared for C. No measured shift was compared for Ga.", "limits": "There is no silicon channel, gate metal or fixed charge, and the layer was put at the interface by hand. The potentials have no explicit long-range electrostatics. PET-MAD's energies favour large dipoles more than r²SCAN's do, so it probably exaggerates differences between layers. The slab's free faces can set its gap. The melt's height is fixed by an assumed volume for each oxide, which the added thickness mostly repeats.", "note": "This is one small glass. Its step scatters from glass to glass by 0.6 to 1.2 V, depending on the layer, so only the mean of many is a prediction. A state's shares are as the DFT code divides it among the atoms, and another division would give other shares.", "zero_of_the_shifts": "The blank only adds HfO₂ to HfO₂, which should shift nothing, yet its vacuum step lies 0.26 ± 0.05 V from that of the stack with no layer, for an unknown cause. So the zero of these shifts is unsure by about that much, and those from the blank were mostly more negative than the measured ones.", "threshold_shift_of_all_cells_V": {"mean": 0.051, "standard_error": 0.082, "cells": 126, "mean_from_the_stack_with_no_layer": 0.314}, "r2SCAN": {"vacuum_step_hafnia_less_silica_eV": -2.863, "slab_gap_eV": 2.556, "highest_filled_state_shares": {"Si": 0.03, "O": 0.95, "Hf": 0.0, "Ga": 0.02, "C": 0.0}, "lowest_empty_state_shares": {"Si": 0.04, "O": 0.54, "Hf": 0.09, "Ga": 0.32, "C": 0.0}, "threshold_shift_V": 1.011, "largest_force_left_eV_per_angstrom": 0.068, "dopants": {"C": {"effective_coordination_number": 2.23, "oxygen_bond_angstrom": 1.212, "share_of_its_oxygens_on_Si": 0.0, "share_of_its_oxygens_on_Hf": 0.4}, "Ga": {"effective_coordination_number": 4.24, "oxygen_bond_angstrom": 1.882, "share_of_its_oxygens_on_Si": 0.58, "share_of_its_oxygens_on_Hf": 0.47}}, "Si_O_Si_bridges": 39, "oxygens_on_one_Si": 18, "O_O_bonds": 0}, "structure_from_the_learned_potentials": {"cell_angstrom": [10.5, 10.5, 29.0], "elements": "Si Si Si O O O O O Si O O O O O O O O O Si O Si O O O Si O O O O O Si O Si O O Si Si O Si Si Si O O O Si O O O Si O O Si O Si Si O O O O O O O O Si O O O Si Si O Si Si Hf O O Hf Hf O Hf O O O O O O Hf O Hf O Hf Hf O O Hf Hf O O O O Hf O O Hf O O O O Hf Hf Hf O Hf O O O O O Hf O O O O O Hf O Hf Hf O Hf O O O Hf O Hf O O O O O Hf O O O Ga O Ga C Ga O Ga Ga O O O O O O O O O O Ga C O", "tags": "101000110010010110110100101010110101100011110110011011010001100101011000122122212221121222221212122211121121112211112121112121221111222221211121111111111111111111111", "positions_angstrom": [[4.952, 9.569, 10.715], [5.356, 6.507, 5.872], [5.498, 1.628, 9.201], [4.18, 5.397, 5.711], [1.628, 4.806, 5.64], [1.114, 8.47, 7.806], [4.775, 2.562, 10.293], [7.301, 3.163, 14.101], [8.049, 5.33, 6.084], [6.78, 2.412, 8.537], [10.182, 1.641, 13.994], [6.089, 2.103, 6.02], [2.906, 4.525, 7.935], [5.389, 3.913, 12.383], [0.042, 10.028, 6.008], [0.031, 4.146, 11.568], [1.312, 7.895, 16.602], [6.75, 5.894, 5.279], [3.066, 5.583, 9.155], [5.575, 9.578, 12.277], [1.043, 8.726, 6.214], [5.299, 8.2, 9.863], [2.514, 9.02, 5.655], [9.442, 9.755, 8.34], [0.451, 1.908, 9.462], [4.476, 9.098, 7.558], [3.412, 9.844, 10.918], [7.927, 3.803, 6.592], [1.296, 10.109, 13.19], [8.487, 1.21, 6.789], [1.473, 4.17, 10.815], [1.317, 3.28, 9.479], [0.017, 8.71, 8.964], [3.518, 8.8, 15.25], [3.513, 2.834, 5.998], [0.548, 0.314, 14.401], [9.217, 3.776, 10.629], [0.571, 7.324, 5.554], [4.574, 1.642, 6.372], [4.758, 7.742, 8.392], [6.793, 3.096, 12.507], [1.08, 1.094, 10.649], [5.801, 0.229, 9.932], [6.47, 1.52, 12.362], [0.358, 5.767, 5.993], [9.425, 2.37, 9.878], [0.687, 8.934, 10.377], [5.62, 6.753, 7.455], [9.351, 6.058, 8.518], [1.81, 5.631, 10.184], [8.917, 4.934, 9.576], [4.083, 9.208, 5.978], [4.335, 5.113, 10.106], [3.38, 2.64, 19.137], [9.804, 0.37, 7.212], [9.602, 7.41, 9.276], [4.896, 7.964, 5.253], [0.142, 5.61, 7.613], [4.504, 1.344, 7.976], [7.937, 3.632, 11.587], [2.786, 3.726, 11.704], [0.369, 1.413, 7.916], [4.37, 0.25, 5.554], [4.31, 3.85, 11.122], [9.456, 5.36, 5.257], [1.625, 3.986, 15.797], [3.315, 7.041, 8.559], [2.921, 7.652, 16.175], [5.932, 0.28, 13.251], [8.207, 6.273, 7.404], [3.06, 4.377, 6.312], [7.349, 2.369, 7.001], [4.667, 6.637, 19.272], [9.903, 5.196, 23.691], [6.406, 8.003, 23.746], [8.147, 9.913, 19.72], [1.157, 9.154, 23.315], [9.905, 10.446, 23.692], [8.154, 3.903, 23.32], [6.504, 6.309, 20.051], [1.155, 7.684, 21.925], [1.153, 5.16, 21.733], [2.904, 5.196, 23.686], [7.516, 2.74, 18.966], [0.072, 9.064, 18.756], [2.905, 1.32, 22.216], [7.623, 8.639, 16.299], [8.157, 9.153, 23.32], [6.402, 2.753, 23.747], [6.404, 1.317, 22.222], [1.154, 3.904, 23.314], [8.152, 2.432, 21.933], [7.417, 5.093, 17.73], [2.906, 6.57, 22.216], [8.339, 6.184, 19.046], [4.663, 10.409, 21.734], [2.792, 6.145, 15.563], [2.906, 8.006, 23.742], [4.66, 5.16, 21.735], [4.655, 3.904, 23.317], [4.546, 5.006, 18.073], [4.851, 3.701, 15.955], [1.548, 7.599, 18.724], [8.156, 7.683, 21.93], [8.161, 8.146, 18.884], [10.129, 3.651, 19.27], [8.154, 5.157, 21.736], [0.623, 5.787, 16.04], [9.472, 8.697, 16.887], [1.106, 0.123, 19.546], [4.657, 7.684, 21.928], [9.903, 1.318, 22.219], [1.892, 0.931, 15.418], [9.692, 4.753, 14.758], [6.042, 6.304, 15.064], [3.494, 7.477, 17.683], [8.154, 10.408, 21.737], [6.773, 10.373, 16.448], [6.404, 5.194, 23.694], [9.754, 2.704, 16.473], [2.907, 1.213, 19.92], [2.761, 2.842, 17.647], [1.153, 10.409, 21.732], [9.222, 2.157, 18.348], [9.908, 8.005, 23.743], [4.602, 10.308, 19.281], [4.658, 9.154, 23.317], [1.153, 2.433, 21.925], [1.114, 4.748, 19.745], [2.609, 9.291, 19.298], [5.284, 8.542, 19.183], [9.693, 0.86, 20.062], [6.406, 6.567, 22.22], [4.655, 2.434, 21.927], [9.904, 6.569, 22.218], [6.405, 10.444, 23.695], [2.906, 10.446, 23.685], [8.409, 0.132, 17.785], [2.903, 2.756, 23.74], [5.624, 6.818, 12.842], [6.152, 3.573, 17.798], [10.215, 9.887, 15.457], [9.905, 2.755, 23.744], [10.27, 6.43, 19.972], [5.745, 2.489, 15.025], [2.775, 6.583, 20.087], [1.657, 10.056, 11.364], [9.415, 5.917, 14.019], [3.313, 4.529, 16.616], [1.525, 5.595, 17.97], [3.566, 0.086, 15.534], [9.164, 2.94, 14.731], [6.923, 10.469, 14.477], [4.762, 0.008, 17.087], [8.532, 5.999, 13.223], [4.694, 1.024, 14.247], [6.447, 0.343, 19.895], [6.778, 1.992, 16.481], [2.806, 3.761, 20.093], [9.661, 6.661, 17.256], [4.924, 2.294, 18.942], [10.272, 6.819, 14.436], [1.239, 2.337, 16.554], [5.852, 6.566, 13.946], [0.741, 1.256, 18.009]]}, "structure_after_r2SCAN": {"cell_angstrom": [10.5, 10.5, 29.0], "elements": "Si Si Si O O O O O Si O O O O O O O O O Si O Si O O O Si O O O O O Si O Si O O Si Si O Si Si Si O O O Si O O O Si O O Si O Si Si O O O O O O O O Si O O O Si Si O Si Si Hf O O Hf Hf O Hf O O O O O O Hf O Hf O Hf Hf O O Hf Hf O O O O Hf O O Hf O O O O Hf Hf Hf O Hf O O O O O Hf O O O O O Hf O Hf Hf O Hf O O O Hf O Hf O O O O O Hf O O O Ga O Ga C Ga O Ga Ga O O O O O O O O O O Ga C O", "tags": "101000110010010110110100101010110101100011110110011011010001100101011000122122212221121222221212122211121121112211112121112121221111222221211121111111111111111111111", "positions_angstrom": [[5.054, 9.516, 10.679], [5.356, 6.507, 5.872], [5.509, 1.61, 9.186], [4.18, 5.397, 5.711], [1.628, 4.806, 5.64], [1.114, 8.47, 7.806], [4.782, 2.516, 10.304], [7.328, 3.119, 14.029], [8.049, 5.33, 6.084], [6.78, 2.412, 8.537], [10.242, 1.602, 13.902], [6.089, 2.103, 6.02], [2.906, 4.525, 7.935], [5.399, 3.89, 12.357], [0.042, 10.028, 6.008], [0.051, 4.174, 11.588], [1.321, 7.723, 16.375], [6.75, 5.894, 5.279], [3.085, 5.578, 9.146], [5.771, 9.498, 12.195], [1.043, 8.726, 6.214], [5.368, 8.153, 9.838], [2.514, 9.02, 5.655], [9.442, 9.755, 8.34], [0.509, 1.905, 9.453], [4.476, 9.098, 7.558], [3.527, 9.768, 10.978], [7.927, 3.803, 6.592], [1.339, 10.038, 13.075], [8.487, 1.21, 6.789], [1.483, 4.195, 10.812], [1.254, 3.345, 9.462], [0.017, 8.71, 8.964], [3.495, 8.686, 15.034], [3.513, 2.834, 5.998], [0.587, 0.247, 14.266], [9.271, 3.754, 10.619], [0.571, 7.324, 5.554], [4.574, 1.642, 6.372], [4.758, 7.742, 8.392], [6.817, 3.105, 12.432], [1.329, 1.113, 10.534], [5.847, 0.202, 9.887], [6.54, 1.521, 12.246], [0.358, 5.767, 5.993], [9.494, 2.288, 9.994], [0.678, 8.963, 10.373], [5.62, 6.753, 7.455], [9.351, 6.058, 8.518], [1.847, 5.65, 10.2], [8.963, 4.882, 9.541], [4.083, 9.208, 5.978], [4.358, 5.08, 10.08], [3.381, 2.477, 18.954], [9.804, 0.37, 7.212], [9.607, 7.403, 9.294], [4.896, 7.964, 5.253], [0.142, 5.61, 7.613], [4.504, 1.344, 7.976], [7.975, 3.687, 11.57], [2.792, 3.708, 11.684], [0.369, 1.413, 7.916], [4.37, 0.25, 5.554], [4.314, 3.824, 11.096], [9.456, 5.36, 5.257], [1.622, 3.843, 15.569], [3.315, 7.041, 8.559], [2.937, 7.513, 15.948], [6.104, 0.236, 13.118], [8.207, 6.273, 7.404], [3.06, 4.377, 6.312], [7.349, 2.369, 7.001], [4.667, 6.532, 19.051], [9.905, 4.951, 23.462], [6.408, 7.758, 23.517], [8.123, 9.725, 19.475], [1.159, 8.909, 23.086], [9.907, 10.201, 23.463], [8.156, 3.658, 23.091], [6.485, 6.115, 19.829], [1.157, 7.439, 21.696], [1.155, 4.914, 21.504], [2.906, 4.951, 23.457], [7.556, 2.754, 18.824], [0.064, 8.89, 18.467], [2.907, 1.075, 21.987], [7.612, 8.508, 16.074], [8.159, 8.908, 23.09], [6.404, 2.508, 23.518], [6.406, 1.072, 21.992], [1.156, 3.659, 23.085], [8.154, 2.187, 21.704], [7.395, 5.024, 17.45], [2.908, 6.325, 21.987], [8.34, 6.01, 18.832], [4.665, 10.164, 21.505], [2.782, 6.007, 15.333], [2.908, 7.761, 23.513], [4.662, 4.915, 21.506], [4.657, 3.659, 23.088], [4.532, 4.873, 17.902], [4.852, 3.589, 15.79], [1.519, 7.427, 18.498], [8.158, 7.438, 21.701], [8.16, 7.956, 18.654], [10.241, 3.363, 19.127], [8.156, 4.912, 21.507], [0.656, 5.639, 15.857], [9.489, 8.42, 16.527], [1.081, -0.062, 19.284], [4.659, 7.439, 21.699], [9.905, 1.073, 21.99], [1.941, 0.831, 15.261], [9.687, 4.753, 14.542], [5.589, 6.52, 14.908], [3.501, 7.334, 17.454], [8.156, 10.162, 21.508], [6.8, 10.261, 16.246], [6.406, 4.949, 23.464], [9.75, 2.699, 16.332], [2.892, 1.031, 19.684], [2.72, 2.752, 17.494], [1.155, 10.164, 21.503], [9.182, 2.004, 18.15], [9.91, 7.76, 23.513], [4.607, 10.172, 19.081], [4.66, 8.909, 23.088], [1.155, 2.188, 21.696], [1.164, 4.548, 19.511], [2.596, 9.107, 19.087], [5.332, 8.424, 18.957], [9.679, 0.655, 19.839], [6.408, 6.322, 21.991], [4.657, 2.189, 21.698], [9.906, 6.324, 21.989], [6.407, 10.199, 23.466], [2.908, 10.201, 23.456], [8.359, 0.029, 17.605], [2.905, 2.511, 23.511], [4.966, 6.743, 12.682], [6.151, 3.487, 17.639], [10.245, 9.818, 15.311], [9.907, 2.51, 23.515], [10.29, 6.206, 19.77], [5.786, 2.39, 14.894], [2.771, 6.398, 19.855], [1.762, 10.042, 11.271], [9.101, 5.969, 14.148], [3.303, 4.397, 16.426], [1.575, 5.405, 17.727], [3.598, -0.037, 15.337], [9.187, 2.904, 14.578], [7.143, 10.495, 14.318], [4.785, -0.14, 16.888], [8.12, 6.052, 13.488], [4.823, 0.885, 14.136], [6.448, 0.221, 19.716], [6.783, 1.892, 16.373], [2.838, 3.566, 19.96], [9.756, 6.439, 17.19], [4.915, 2.124, 18.715], [9.874, 6.925, 14.659], [1.233, 2.219, 16.377], [5.292, 6.63, 13.786], [0.716, 1.084, 17.77]]}, "run_times": ["melt and quench of 2 cells with the learned potential PET-MAD, 64 runs (165 atoms): 2,053 to 5,381 s each on 4 vCPUs (AMD EPYC, Intel Xeon).", "r²SCAN relaxation, 126 runs (165 atoms): 139 to 1,157 s each on 16 vCPUs (AMD EPYC, Intel Xeon).", "HSE06 single point, 4 runs (165 atoms): 400 to 751 s each on 16 vCPUs (AMD EPYC, Intel Xeon)."]}